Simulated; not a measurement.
{"formula": "NiPd4Al5", "space_group": "P4/mmm", "property": "optical response and colour of a metal", "method": {"name": "r²SCAN", "program": "dft", "known_error": "In our tests on 21 metals, its reflectance near 633 nm missed the measured one by 4 percentage points in the median, but by 19 to 28 in copper, TiN and AuAl₂, and in an earlier test by 38 in VN."}, "notes": ["The spectrum is that of independent particles, without local fields or spin–orbit coupling. The free electrons' damping isn't calculated, but taken as 0.1 eV. The transitions between bands are smeared by 0.1 eV, and their lifetimes, which would smooth peaks and dips, are left out.", "A reflectance is a flat surface's at normal incidence, and the colour is that of its mirror reflection in daylight. They and ε are means over polarisations. The film is free-standing and has that mean ε, and the sunlight is AM1.5G. The sphere is far smaller than the wavelength, and a value for a range is a mean over photon energy. The dip is the lowest clear local minimum from 390 to 750 nm, and its place is only rough.", "The lowest plasmon is taken as the first energy at which ε₁ rises through zero with an ε₂ under 2, or under 5 if that zero is sharp. The strongest peak of energy loss can lie far higher. Over 8 eV ε₁ often grazes zero, so the plasmon can be many eV wide, and another zero could have counted. Its energy hasn't been tested against measurement."], "values": {"unscreened_plasma_energy_of_free_electrons_eV": 7.57, "least_unscreened_plasma_energy_over_polarisations_eV": 7.12, "polarisation_of_plasmon_and_onset": "none, as they are those of the mean ε", "lowest_plasmon_eV": 18.16, "interband_onset_eV": null, "reflectance_percent": {"450 nm": 33, "550 nm": 33, "633 nm": 69, "650 nm": 73}, "permittivity_at_633_nm": {"ε1": -5.6, "ε2": 3.4}, "dip_in_reflectance": {"wavelength_nm": 510, "reflectance_percent": 24}, "interband_ε2": {"0.5 eV": 18, "0.75 eV": 4.4, "1 eV": 2.4, "1.25 eV": 1.9, "1.5 eV": 1.4, "2 eV": 2.7, "3 eV": 9.7, "5 eV": 5.9}, "plasmonic_quality_−ε1/ε2_at_633_nm": 1.6, "colour_CIELAB": {"L*": 69, "a*": 27, "b*": 11, "C*": 29}, "sunlight_absorbed_by_an_opaque_piece_percent": 29, "daylight_through_a_10_nm_film_percent": 64, "width_of_hyperbolic_range_eV": 0.0, "absorption_of_a_small_sphere_in_water_um2_per_um3": {"400 to 700 nm": 31, "700 to 1350 nm": 2.4}, "mean_interband_ε2_from_800_to_2500_nm": 3.9}, "structure": {"cell": {"a": 3.003, "c": 15.222}, "sites": [["Ni", "1a", 0, 0, 0], ["Pd", "2g", 0, 0, 0.1925], ["Pd", "2g", 0, 0, 0.3969], ["Al", "1d", 0.5, 0.5, 0.5], ["Al", "2h", 0.5, 0.5, 0.0894], ["Al", "2h", 0.5, 0.5, 0.295]], "relaxed_in": "r²SCAN", "starting_structure": "a calculated one from the Alexandria database"}, "ground_state": {"method": "r²SCAN", "program": "dft", "energy_above_hull_meV_per_atom": 37, "magnetic_order": "none"}, "notes_on_the_results": {"notes": ["The free electrons' plasma energy is 7.57 eV (7.8 across c and 7.1 along c). The mean ε₁ first rises through zero at 2.31 eV, but with an ε₂ of 4.1 that is too damped to count as a plasmon. With such a loss a zero counts only if its width is under a fifth of its energy, and this one's width is 0.57 eV. The lowest zero that is sharp, or has little loss, is the plasmon at 18.16 eV. By axis, the lowest plasmons are: none under 8 eV (a zero at 2.31 eV is too damped) across c and 2.31 eV along c.", "Up to 8 eV, the mean ε₂ of the transitions between bands has a local peak of 10 at 3.3 eV. It is already over 1 at 0.3 eV, the lowest energy that is looked at, so no onset is given. A clear window, in which it stays under 1 just above the plasmon, is looked for only where the plasmon lies under 5 eV.", "At 633 nm, depending on the polarisation, it reflects 66% across c and 75% along c, a contrast of 9 points.", "Between 0.5 and 5 eV, a small sphere of it in water absorbs with its most prominent peak at 2.09 eV, where its cross-section for each volume is 61 μm² per μm³ and ε is −4.1 + 3.2i for the polarisation that absorbs most. The sphere's plasmon needs ε₁ near −3.5 and a small ε₂.", "From 3.54 eV to 3.96 eV, ε₁ is negative for one polarisation and positive for another, and that is the widest of several such stretches. But to count as hyperbolic it has to be larger in size than ε₂ in both, and no such range is 0.05 eV wide. Within that stretch it comes nearest at 3.75 eV, where ε is 1.3 + 10i across c and −1.2 + 10i along c."]}, "run_times": {"this_property": ["r²SCAN single point with independent-particle optics (10 atoms, 392 k-points, 124 bands, k·p interpolation between the k-points): 88 s on 4 vCPUs (AMD EPYC)."]}}